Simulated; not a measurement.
{"material": "monolayer GaTe on W(111)", "family": "contacts to monolayer semiconductors", "design": {"channel": "GaTe", "contact": "W", "face": "(111)"}, "system": "monolayer GaTe on W(111)", "channel": "GaTe", "contact": "W", "contact_structure": "bcc", "contact_face": "(111)", "method": "One unstrained sheet on a slab of the contact, relaxed in r²SCAN+rVV10 by our DFT code, with 0.1 eV of Gaussian smearing, from a structure that the learned potential PET-MAD had chosen and relaxed. The free sheet's HSE06 band edges, with spin–orbit shifts from r²SCAN in VASP, are placed by the electrostatic potential at the sheet's innermost atoms. The values are the cells' weighted mean.", "check_against_measurements": {"summary": "Against published spectra of 18 monolayers on clean conductors (such as those of Bruix et al.), hole barriers were 0.20 eV off (root mean square, and 0.64 at worst), and the change from one channel to another 0.13 eV off, while three monolayer transistors' electron barriers (Xing et al. and Liu et al.) were 0.16 to 0.63 eV under the calculated ones. The change from one contact to another is much less sure: in those spectra it was 0.23 eV off, no better than predicting no change (0.20), and in devices, mostly of thicker flakes that were calculated as one sheet, it was 0.34 eV off against 0.42, a gain that rests on one laboratory's series, with only 5 of 14 large calculated changes measured at half their size or more. One more measured contact gave no result, as its relaxation didn't settle. A later comparison, with one spectrum each of MoSSe, WSSe, PtTe₂, phosphorene, arsenene and PbI₂ (such as that of Sakano et al.), was worse: their hole barriers were 0.38 eV off (0.73 for phosphorene), and a change of channel 0.41 eV, against 0.73 for predicting none. Beyond those, only the dichalcogenides of Mo and W, PtSe₂, InSe and GaSe were compared. The other properties, the metallic compounds and most of the other contacts weren't.", "properties": {"electron barrier": {"bar": "missed, with an error of 0.23 eV in a change of contact in spectra, against 0.20 for predicting no change, though it met the bar in devices and, over all the spectra, for a change of channel", "least_change_taken_as_resolved": "0.45 eV"}, "hole barrier": {"bar": "missed, with an error of 0.23 eV in a change of contact in spectra, against 0.20 for predicting no change, though it met the bar in devices and, over all the spectra, for a change of channel", "least_change_taken_as_resolved": "0.45 eV"}}, "failed": {"a barrier's change between two contacts, against spectra": "an error in a change of 0.23 eV, against a bar of 0.40 and 0.20 for predicting no change, though it beat that against devices"}}, "limits": "This is an ideal, clean and static contact to an undoped sheet, unlike a metal that is evaporated straight onto one. The free sheet's edges are moved rigidly, which leaves out the contact's screening of the gap and the mixing of their states. Barriers read from transistors can be far lower. Only pure Fe, Co and Ni have spin, and no charge density wave is looked for, though a contact's free top layer can relax into one. The sheet can shift one thin slab's work function by up to about 0.3 eV.", "caution": "Some of these results are doubtful; see the notes after them.", "definitions": "The electron barrier is the sheet's conduction edge less the Fermi level, and the hole barrier the Fermi level less its valence edge. The spacing is between the two facing planes of atoms. The work of separation parts the two without letting either relax.", "free_sheet": {"structure": "GaSe type", "lattice_A": [4.064, 4.064], "ionisation_energy_eV": 5.626, "electron_affinity_eV": 3.504}, "values": {"electron_barrier_eV": 1.09, "hole_barrier_eV": 1.032, "work_function_of_slab_underside_eV": 4.232, "vacuum_level_change_on_adding_sheet_eV": 0.376, "rigid_work_of_separation_J_per_m2": 2.944, "spacing_between_outer_planes_A": 1.844}, "cells": [{"contact_thickness": "9 planes", "contact_strains": [0.0307, 0.0307], "area_A2": 128.72, "weight": 0.5, "values": {"electron_barrier_eV": 1.221, "hole_barrier_eV": 0.901, "work_function_of_slab_underside_eV": 4.157, "vacuum_level_change_on_adding_sheet_eV": 0.575, "rigid_work_of_separation_J_per_m2": 3.084, "spacing_between_outer_planes_A": 1.81}, "largest_force_eV_per_A": 0.08, "structure_from_learned_potential": {"cell_A": [[12.192, 0.0, 0.0], [-6.096, 10.558, 0.0], [0.0, 0.0, 28.27]], "symbols": ["Ga", "Ga", "Te", "Te", "Ga", "Ga", "Te", "Te", "Ga", "Ga", "Te", "Te", "Ga", "Ga", "Te", "Te", "Ga", "Ga", "Te", "Te", "Ga", "Ga", "Te", "Te", "Ga", "Ga", "Te", "Te", "Ga", "Ga", "Te", "Te", "Ga", "Ga", "Te", "Te", "W", "W", "W", "W", "W", "W", "W", "W", "W", "W", "W", "W", "W", "W", "W", "W", "W", "W", "W", "W", "W", "W", "W", "W", "W", "W", "W", "W", "W", "W", "W", "W", "W", "W", "W", "W", "W", "W", "W", "W", "W", "W", "W", "W", "W", "W", "W", "W", "W", "W", "W", "W", "W", "W", "W", "W", "W", "W", "W", "W", "W", "W", "W"], "positions_A": [[10.1, 0.588, 19.868], [9.951, 1.047, 17.476], [9.936, 2.851, 21.27], [10.994, 2.997, 15.663], [8.115, 4.03, 19.62], [8.47, 3.2, 17.219], [8.106, 6.352, 21.003], [8.042, 6.037, 15.781], [6.076, 7.508, 19.757], [6.205, 7.39, 17.327], [6.055, 9.877, 20.979], [5.853, 9.852, 16.37], [14.106, 0.65, 19.711], [14.094, 0.633, 17.227], [14.033, 2.864, 21.196], [14.67, 2.727, 15.428], [11.904, 3.993, 19.923], [12.665, 4.386, 17.607], [12.073, 6.43, 21.102], [12.288, 6.576, 15.732], [10.096, 7.534, 19.669], [10.04, 7.393, 17.133], [10.045, 9.922, 20.873], [9.889, 9.877, 15.703], [18.138, 0.55, 19.577], [18.126, 0.613, 17.098], [18.177, 2.872, 20.882], [18.504, 2.698, 15.37], [16.034, 3.979, 19.811], [15.197, 4.18, 17.568], [16.205, 6.366, 21.04], [16.248, 6.262, 16.242], [14.134, 7.494, 19.828], [14.201, 7.547, 17.392], [14.066, 9.919, 20.91], [14.26, 9.953, 16.282], [-0.002, -0.009, 13.733], [4.332, 1.477, 13.748], [0.863, 4.47, 13.803], [-2.596, 7.561, 13.82], [8.72, 3.043, 13.786], [5.211, 6.018, 13.741], [1.764, 9.041, 13.734], [4.358, 8.542, 12.984], [-3.498, 10.023, 13.001], [-0.858, 2.508, 12.963], [7.855, 5.524, 12.995], [6.987, 1.006, 13.021], [3.481, 4.051, 12.971], [-0.014, 7.045, 12.977], [2.612, 6.536, 12.18], [6.967, 8.044, 12.18], [9.579, 0.503, 12.18], [6.096, 3.519, 12.18], [-0.871, 9.553, 12.18], [1.742, 2.011, 12.18], [-1.742, 5.028, 12.18], [0.871, 4.525, 11.228], [5.225, 6.033, 11.228], [1.742, 9.05, 11.228], [4.354, 1.508, 11.228], [-2.612, 7.542, 11.228], [0.0, 0.0, 11.228], [8.708, 3.017, 11.228], [-0.871, 2.514, 10.335], [3.483, 4.022, 10.335], [0.0, 7.039, 10.335], [-3.483, 10.055, 10.335], [7.837, 5.53, 10.335], [4.354, 8.547, 10.335], [6.967, 1.006, 10.335], [9.579, 0.503, 9.45], [1.742, 2.011, 9.45], [-1.742, 5.028, 9.45], [6.967, 8.044, 9.45], [6.096, 3.519, 9.45], [2.612, 6.536, 9.45], [-0.871, 9.553, 9.45], [1.742, 9.05, 8.448], [0.0, 0.0, 8.448], [8.708, 3.017, 8.448], [5.225, 6.033, 8.448], [4.354, 1.508, 8.448], [0.871, 4.525, 8.448], [-2.612, 7.542, 8.448], [0.0, 7.039, 7.705], [4.354, 8.547, 7.705], [6.967, 1.006, 7.705], [3.483, 4.022, 7.705], [-3.483, 10.055, 7.705], [-0.871, 2.514, 7.705], [7.837, 5.53, 7.705], [-1.742, 5.028, 7.0], [2.612, 6.536, 7.0], [-0.871, 9.553, 7.0], [1.742, 2.011, 7.0], [6.967, 8.044, 7.0], [9.579, 0.503, 7.0], [6.096, 3.519, 7.0]]}, "structure_after_dft": {"cell_A": [[12.192, 0.0, 0.0], [-6.096, 10.558, 0.0], [0.0, 0.0, 28.27]], "symbols": ["Ga", "Ga", "Te", "Te", "Ga", "Ga", "Te", "Te", "Ga", "Ga", "Te", "Te", "Ga", "Ga", "Te", "Te", "Ga", "Ga", "Te", "Te", "Ga", "Ga", "Te", "Te", "Ga", "Ga", "Te", "Te", "Ga", "Ga", "Te", "Te", "Ga", "Ga", "Te", "Te", "W", "W", "W", "W", "W", "W", "W", "W", "W", "W", "W", "W", "W", "W", "W", "W", "W", "W", "W", "W", "W", "W", "W", "W", "W", "W", "W", "W", "W", "W", "W", "W", "W", "W", "W", "W", "W", "W", "W", "W", "W", "W", "W", "W", "W", "W", "W", "W", "W", "W", "W", "W", "W", "W", "W", "W", "W", "W", "W", "W", "W", "W", "W"], "positions_A": [[10.134, 1.401, 19.426], [9.376, 2.304, 17.253], [10.313, 3.692, 20.828], [10.725, 3.833, 15.517], [8.061, 4.863, 19.938], [7.804, 4.233, 17.607], [8.41, 7.243, 21.024], [7.683, 6.341, 15.715], [6.295, 8.198, 19.794], [6.149, 7.787, 17.401], [6.046, 10.677, 20.69], [5.437, 10.182, 16.445], [14.239, 1.3, 19.564], [13.918, 0.634, 17.202], [14.111, 3.537, 20.941], [14.147, 2.355, 14.998], [12.274, 4.681, 19.256], [13.387, 4.517, 16.977], [12.46, 7.195, 20.181], [12.746, 7.064, 15.7], [10.185, 8.089, 19.156], [10.182, 7.445, 16.698], [10.196, 10.474, 20.482], [9.832, 10.03, 15.691], [18.304, 1.478, 19.702], [17.882, 2.957, 17.828], [18.313, 3.64, 21.408], [18.012, 3.518, 14.982], [16.333, 4.722, 19.953], [15.724, 4.024, 17.669], [16.188, 7.276, 20.697], [16.356, 6.349, 16.426], [14.472, 8.538, 18.884], [15.055, 8.698, 16.362], [14.243, 10.642, 20.599], [13.696, 11.276, 15.771], [-0.015, -0.012, 13.826], [4.331, 1.506, 13.814], [0.837, 4.629, 13.945], [-2.599, 7.562, 13.954], [8.664, 2.989, 13.852], [5.262, 6.046, 13.88], [1.808, 9.066, 13.918], [4.336, 8.562, 13.144], [-3.499, 9.98, 13.114], [-0.88, 2.495, 13.116], [7.902, 5.535, 13.086], [6.975, 0.953, 13.104], [3.476, 4.102, 13.139], [-0.018, 7.085, 13.076], [2.612, 6.536, 12.274], [6.967, 8.044, 12.274], [9.579, 0.503, 12.274], [6.096, 3.519, 12.274], [-0.871, 9.553, 12.274], [1.742, 2.011, 12.274], [-1.742, 5.028, 12.274], [0.871, 4.525, 11.319], [5.225, 6.033, 11.319], [1.742, 9.05, 11.319], [4.354, 1.508, 11.319], [-2.612, 7.542, 11.319], [0.0, 0.0, 11.319], [8.708, 3.017, 11.319], [-0.871, 2.514, 10.419], [3.483, 4.022, 10.419], [0.0, 7.039, 10.419], [-3.483, 10.055, 10.419], [7.837, 5.53, 10.419], [4.354, 8.547, 10.419], [6.967, 1.006, 10.419], [9.579, 0.503, 9.58], [1.742, 2.011, 9.58], [-1.742, 5.028, 9.58], [6.967, 8.044, 9.58], [6.096, 3.519, 9.58], [2.612, 6.536, 9.58], [-0.871, 9.553, 9.58], [1.742, 9.05, 8.513], [0.0, 0.0, 8.513], [8.708, 3.017, 8.513], [5.225, 6.033, 8.513], [4.354, 1.508, 8.513], [0.871, 4.525, 8.513], [-2.612, 7.542, 8.513], [0.0, 7.039, 7.829], [4.354, 8.547, 7.829], [6.967, 1.006, 7.829], [3.483, 4.022, 7.829], [-3.483, 10.055, 7.829], [-0.871, 2.514, 7.829], [7.837, 5.53, 7.829], [-1.742, 5.028, 7.143], [2.612, 6.536, 7.143], [-0.871, 9.553, 7.143], [1.742, 2.011, 7.143], [6.967, 8.044, 7.143], [9.579, 0.503, 7.143], [6.096, 3.519, 7.143]]}}, {"contact_thickness": "10 planes", "contact_strains": [0.0307, 0.0307], "area_A2": 128.72, "weight": 0.5, "values": {"electron_barrier_eV": 0.96, "hole_barrier_eV": 1.163, "work_function_of_slab_underside_eV": 4.307, "vacuum_level_change_on_adding_sheet_eV": 0.177, "rigid_work_of_separation_J_per_m2": 2.804, "spacing_between_outer_planes_A": 1.879}, "largest_force_eV_per_A": 0.029, "structure_from_learned_potential": {"cell_A": [[12.192, 0.0, 0.0], [-6.096, 10.558, 0.0], [0.0, 0.0, 29.158]], "symbols": ["Ga", "Ga", "Te", "Te", "Ga", "Ga", "Te", "Te", "Ga", "Ga", "Te", "Te", "Ga", "Ga", "Te", "Te", "Ga", "Ga", "Te", "Te", "Ga", "Ga", "Te", "Te", "Ga", "Ga", "Te", "Te", "Ga", "Ga", "Te", "Te", "Ga", "Ga", "Te", "Te", "W", "W", "W", "W", "W", "W", "W", "W", "W", "W", "W", "W", "W", "W", "W", "W", "W", "W", "W", "W", "W", "W", "W", "W", "W", "W", "W", "W", "W", "W", "W", "W", "W", "W", "W", "W", "W", "W", "W", "W", "W", "W", "W", "W", "W", "W", "W", "W", "W", "W", "W", "W", "W", "W", "W", "W", "W", "W", "W", "W", "W", "W", "W", "W", "W", "W", "W", "W", "W", "W"], "positions_A": [[10.055, 0.643, 20.744], [9.884, 1.117, 18.356], [9.9, 2.899, 22.158], [10.966, 3.011, 16.556], [8.062, 4.097, 20.541], [8.414, 3.286, 18.142], [8.063, 6.412, 21.93], [8.014, 6.058, 16.675], [6.042, 7.539, 20.645], [6.163, 7.407, 18.216], [6.009, 9.922, 21.842], [5.8, 9.865, 17.263], [14.064, 0.696, 20.582], [14.046, 0.649, 18.1], [13.991, 2.909, 22.07], [14.663, 2.741, 16.315], [11.862, 4.048, 20.808], [12.626, 4.403, 18.486], [12.039, 6.481, 21.991], [12.247, 6.596, 16.622], [10.05, 7.576, 20.573], [10.002, 7.412, 18.041], [10.003, 9.974, 21.753], [9.849, 9.88, 16.598], [18.094, 0.609, 20.458], [18.058, 0.689, 17.973], [18.128, 2.919, 21.788], [18.494, 2.764, 16.228], [15.998, 4.027, 20.692], [15.16, 4.22, 18.446], [16.157, 6.416, 21.919], [16.195, 6.31, 17.116], [14.09, 7.544, 20.698], [14.154, 7.622, 18.262], [14.023, 9.968, 21.783], [14.194, 10.028, 17.152], [0.003, -0.003, 14.626], [4.332, 1.475, 14.643], [0.862, 4.478, 14.686], [-2.596, 7.556, 14.705], [8.722, 3.039, 14.664], [5.215, 6.013, 14.634], [1.766, 9.03, 14.624], [4.359, 8.543, 13.87], [-3.498, 10.024, 13.884], [-0.853, 2.507, 13.849], [7.854, 5.525, 13.877], [6.984, 1.005, 13.904], [3.481, 4.05, 13.854], [-0.012, 7.045, 13.858], [2.612, 6.536, 13.063], [6.967, 8.044, 13.063], [9.579, 0.503, 13.063], [6.096, 3.519, 13.063], [-0.871, 9.553, 13.063], [1.742, 2.011, 13.063], [-1.742, 5.028, 13.063], [0.871, 4.525, 12.147], [5.225, 6.033, 12.147], [1.742, 9.05, 12.147], [4.354, 1.508, 12.147], [-2.612, 7.542, 12.147], [0.0, 0.0, 12.147], [8.708, 3.017, 12.147], [-0.871, 2.514, 11.22], [3.483, 4.022, 11.22], [0.0, 7.039, 11.22], [-3.483, 10.055, 11.22], [7.837, 5.53, 11.22], [4.354, 8.547, 11.22], [6.967, 1.006, 11.22], [9.579, 0.503, 10.346], [1.742, 2.011, 10.346], [-1.742, 5.028, 10.346], [6.967, 8.044, 10.346], [6.096, 3.519, 10.346], [2.612, 6.536, 10.346], [-0.871, 9.553, 10.346], [1.742, 9.05, 9.433], [0.0, 0.0, 9.433], [8.708, 3.017, 9.433], [5.225, 6.033, 9.433], [4.354, 1.508, 9.433], [0.871, 4.525, 9.433], [-2.612, 7.542, 9.433], [0.0, 7.039, 8.444], [4.354, 8.547, 8.444], [6.967, 1.006, 8.444], [3.483, 4.022, 8.444], [-3.483, 10.055, 8.444], [-0.871, 2.514, 8.444], [7.837, 5.53, 8.444], [-1.742, 5.028, 7.707], [2.612, 6.536, 7.707], [-0.871, 9.553, 7.707], [1.742, 2.011, 7.707], [6.967, 8.044, 7.707], [9.579, 0.503, 7.707], [6.096, 3.519, 7.707], [8.708, 3.017, 7.0], [0.871, 4.525, 7.0], [-2.612, 7.542, 7.0], [12.192, 0.0, 7.0], [5.225, 6.033, 7.0], [1.742, 9.05, 7.0], [4.354, 1.508, 7.0]]}, "structure_after_dft": {"cell_A": [[12.192, 0.0, 0.0], [-6.096, 10.558, 0.0], [0.0, 0.0, 29.158]], "symbols": ["Ga", "Ga", "Te", "Te", "Ga", "Ga", "Te", "Te", "Ga", "Ga", "Te", "Te", "Ga", "Ga", "Te", "Te", "Ga", "Ga", "Te", "Te", "Ga", "Ga", "Te", "Te", "Ga", "Ga", "Te", "Te", "Ga", "Ga", "Te", "Te", "Ga", "Ga", "Te", "Te", "W", "W", "W", "W", "W", "W", "W", "W", "W", "W", "W", "W", "W", "W", "W", "W", "W", "W", "W", "W", "W", "W", "W", "W", "W", "W", "W", "W", "W", "W", "W", "W", "W", "W", "W", "W", "W", "W", "W", "W", "W", "W", "W", "W", "W", "W", "W", "W", "W", "W", "W", "W", "W", "W", "W", "W", "W", "W", "W", "W", "W", "W", "W", "W", "W", "W", "W", "W", "W", "W"], "positions_A": [[9.977, 1.215, 20.6], [9.674, 2.256, 18.396], [9.916, 3.428, 22.188], [10.87, 3.569, 16.394], [7.878, 4.693, 20.96], [7.997, 4.136, 18.621], [8.111, 7.09, 22.032], [7.964, 6.245, 16.747], [6.056, 7.973, 20.62], [6.15, 7.668, 18.2], [5.879, 10.406, 21.692], [5.339, 10.052, 17.274], [13.921, 1.128, 20.397], [13.728, 0.73, 17.943], [13.833, 3.329, 21.88], [14.578, 2.798, 16.255], [11.718, 4.512, 20.57], [12.868, 4.622, 18.376], [12.214, 7.066, 21.312], [12.405, 7.006, 16.59], [9.973, 8.023, 20.323], [10.034, 7.674, 17.84], [9.923, 10.435, 21.466], [9.669, 10.06, 16.539], [18.051, 1.235, 20.481], [18.488, 2.339, 18.338], [18.026, 3.385, 22.159], [18.167, 3.582, 15.804], [16.023, 4.407, 20.786], [15.432, 4.128, 18.451], [15.972, 6.979, 21.516], [16.275, 6.32, 17.221], [14.226, 8.297, 19.818], [14.766, 8.526, 17.303], [14.002, 10.415, 21.511], [13.991, 11.405, 16.578], [-0.0, -0.033, 14.692], [4.334, 1.534, 14.694], [0.852, 4.551, 14.715], [-2.563, 7.592, 14.75], [8.665, 3.002, 14.71], [5.242, 6.054, 14.705], [1.756, 9.071, 14.78], [4.322, 8.571, 13.949], [-3.503, 10.03, 13.917], [-0.852, 2.464, 13.905], [7.898, 5.574, 13.946], [6.967, 0.957, 13.917], [3.469, 4.081, 13.915], [0.003, 7.062, 13.888], [2.612, 6.536, 13.117], [6.967, 8.044, 13.117], [9.579, 0.503, 13.117], [6.096, 3.519, 13.117], [-0.871, 9.553, 13.117], [1.742, 2.011, 13.117], [-1.742, 5.028, 13.117], [0.871, 4.525, 12.188], [5.225, 6.033, 12.188], [1.742, 9.05, 12.188], [4.354, 1.508, 12.188], [-2.612, 7.542, 12.188], [0.0, 0.0, 12.188], [8.708, 3.017, 12.188], [-0.871, 2.514, 11.278], [3.483, 4.022, 11.278], [0.0, 7.039, 11.278], [-3.483, 10.055, 11.278], [7.837, 5.53, 11.278], [4.354, 8.547, 11.278], [6.967, 1.006, 11.278], [9.579, 0.503, 10.373], [1.742, 2.011, 10.373], [-1.742, 5.028, 10.373], [6.967, 8.044, 10.373], [6.096, 3.519, 10.373], [2.612, 6.536, 10.373], [-0.871, 9.553, 10.373], [1.742, 9.05, 9.531], [0.0, 0.0, 9.531], [8.708, 3.017, 9.531], [5.225, 6.033, 9.531], [4.354, 1.508, 9.531], [0.871, 4.525, 9.531], [-2.612, 7.542, 9.531], [0.0, 7.039, 8.442], [4.354, 8.547, 8.442], [6.967, 1.006, 8.442], [3.483, 4.022, 8.442], [-3.483, 10.055, 8.442], [-0.871, 2.514, 8.442], [7.837, 5.53, 8.442], [-1.742, 5.028, 7.79], [2.612, 6.536, 7.79], [-0.871, 9.553, 7.79], [1.742, 2.011, 7.79], [6.967, 8.044, 7.79], [9.579, 0.503, 7.79], [6.096, 3.519, 7.79], [8.708, 3.017, 7.097], [0.871, 4.525, 7.097], [-2.612, 7.542, 7.097], [12.192, 0.0, 7.097], [5.225, 6.033, 7.097], [1.742, 9.05, 7.097], [4.354, 1.508, 7.097]]}}], "notes_on_the_results": {"notes": ["in the first cell, the atoms of the sheet's lowest plane lie from 1.10 to 2.56 Å over the contact's top plane, and the barriers are means over places that differ by up to 0.60 eV", "in the second cell, the atoms of the sheet's lowest plane lie from 1.08 to 2.55 Å over the contact's top plane, and the barriers are means over places that differ by up to 0.57 eV", "a bond in the sheet has changed by over 10%, so the barriers only say where the free sheet's edges would lie"]}, "run_times": ["starting structure from the learned potential PET-MAD, 2 runs (99 to 106 atoms): 120 to 152 s each on 16 vCPUs (AMD EPYC).", "r²SCAN+rVV10 relaxation in our DFT code, 4 runs (99 to 106 atoms): 800 to 2,857 s each on 60 vCPUs (AMD EPYC).", "r²SCAN+rVV10 single point in our DFT code, 2 runs (99 to 106 atoms): 179 to 220 s each on 60 vCPUs (AMD EPYC, Intel Xeon).", "r²SCAN+rVV10 single points on the whole and its two parts in our DFT code, 2 runs (99 to 106 atoms): 176 to 730 s each on 60 vCPUs (AMD EPYC, Intel Xeon)."]}